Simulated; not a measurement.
{"formula": "Y3Co3Cu", "space_group": "Cmcm", "property": "Bader charges", "method": {"name": "r²SCAN, with Bader's analysis of the density", "program": "our DFT code", "known_error": "In our tests on over 100 crystals, our DFT code's and VASP's mean charges of an element differed by 0.01 e in the median, and by about 0.3 e at most, in perchlorates, where our DFT code's match a calculation with all the electrons."}, "notes": ["Sites are numbered by element in the order of the structure's list, and are given only where an element's atoms differ by 0.05 e or more.", "A Bader charge is not an oxidation state: in a salt it's usually smaller, and in an alloy it also counts how the atoms share the space.", "Our own script averages the atoms' charges, and gives any maximum of the density on a bond between two like atoms of a non-metal or metalloid to those atoms.", "Electrons between the atoms, as in an electride, count as an atom's unless the density has a maximum there.", "The remaining notes are on the crystal's structure and ground state.", "r²SCAN puts the magnetic metals Cr, Fe and Co too low in energy beside many of their compounds, so one that has been made can seem unstable, most of all where that element is among its competing phases.", "r²SCAN can give a metal moments that are too large, or that the real one lacks, and can choose the wrong order."], "structure": {"cell": {"a": 4.336, "b": 9.942, "c": 12.159}, "sites": [["Y", "4c", 0, 0.0158, 0.25], ["Y", "8f", 0, 0.2737, 0.6045], ["Co", "4c", 0, 0.3224, 0.25], ["Co", "8f", 0, 0.4352, 0.0852], ["Cu", "4a", 0, 0, 0]], "relaxed_in": "r²SCAN", "starting_structure": "a calculated one from the Alexandria database"}, "values": {"mean_charges_e": {"Y": 1.46, "Co": -1.2, "Cu": -0.78}, "charges_of_unlike_sites_e": {"Co1": -1.59, "Co2": -1.0}, "mean_basin_volumes_Å3": {"Y": 16.8, "Co": 20.6, "Cu": 18.9}}, "ground_state": {"method": "r²SCAN", "program": "our DFT code", "energy_above_hull_meV_per_atom": 43, "magnetic_order": "antiferromagnetic"}, "run_times": {"this_property": ["Our DFT code, r²SCAN single point with Bader charges (28 atoms, 192 k-points, spin-polarised): 3.9 min on 16 vCPUs (AMD EPYC)."]}}